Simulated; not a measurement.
{"series": "The resistance of the (118)[1-10] symmetric tilt boundary in C11b conductors", "what_changes": "the conductor, and with it any crystal structure and the boundary's lowest form, such as which element lies on its plane", "about": "These values are gathered from the members' own records, and the series may have further members that aren't given here. A pair of members is compared in the methods that have both. The methods disagree on it if two put it in opposite orders, each by more than any stated margin, and it's otherwise too close to tell if one is within that margin. Signs are counted likewise. A percentage is null where the mean size is within the margin. Agreement between methods doesn't show that they're right.", "quantities": [{"quantity": "the specific resistance at 300 K, in fΩ m²", "methods_and_checks": [{"for": ["MoSi2 (C11b)"], "about": "Landauer transmission from plane-wave DFT, in r²SCAN, PBEsol and LAK (the meta-GGA of Lebeda, Aschebrock and Kümmel), across one flat, ordered boundary that r²SCAN relaxed from potentials' proposals. The resistance leaves out the perfect crystals' ballistic one. We found no usable measurement of the resistance of a boundary or fault in such a compound. On elemental metals' clean boundaries this method missed its lab check, as in earlier studies, since real polycrystals resisted up to several times as much."}, {"for": ["WSi2 (C11b)"], "about": "Landauer transmission from plane-wave DFT, in r²SCAN, PBEsol, LAK (the meta-GGA of Lebeda, Aschebrock and Kümmel) and PBEsol+SOC (with spin–orbit coupling), across one flat, ordered boundary that r²SCAN relaxed from potentials' proposals. The resistance leaves out the perfect crystals' ballistic one. We found no usable measurement of the resistance of a boundary or fault in such a compound. On elemental metals' clean boundaries this method missed its lab check, as in earlier studies, since real polycrystals resisted up to several times as much."}], "members": [{"member": "MoSi2 (C11b)", "note": "In r²SCAN, PBEsol and LAK: a crystal has few channels. In the transmission's longer slab r²SCAN leaves a force of 0.17 eV/Å on a relaxed atom.", "r²SCAN": 10.2, "PBEsol": 9.81, "LAK": 10.9}, {"member": "WSi2 (C11b)", "note": "In r²SCAN, PBEsol, LAK and PBEsol+SOC: a crystal has few channels. In PBEsol+SOC: the program didn't reach its target for the k-points. In the transmission's longer slab r²SCAN leaves a force of 0.19 eV/Å on a relaxed atom.", "r²SCAN": 10.5, "PBEsol": 9.64, "LAK": 12.0, "PBEsol+SOC": 9.88}], "agreement": {"margin": 0.02, "all methods": {"on_each_member's_sign": {"agree": 2, "disagree": 0}, "on_each_pair's_order": {"agree": 0, "disagree": 1}}, "PBEsol against r²SCAN": {"on_each_member's_sign": {"agree": 2, "disagree": 0}, "on_each_pair's_order": {"agree": 0, "disagree": 1}, "mean_difference": -0.625, "mean_absolute_difference_as_percent_of_the_mean_size": 6.0, "mean_absolute_difference_in_changes_between_members_as_percent_of_their_mean_size": 156.7}, "LAK against r²SCAN": {"on_each_member's_sign": {"agree": 2, "disagree": 0}, "on_each_pair's_order": {"agree": 1, "disagree": 0}, "mean_difference": 1.1, "mean_absolute_difference_as_percent_of_the_mean_size": 10.6, "mean_absolute_difference_in_changes_between_members_as_percent_of_their_mean_size": 266.7}}}]}